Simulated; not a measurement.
{"formula": "Bi4GeS7", "space_group": "Cm", "property": "Bader charges", "method": {"name": "r²SCAN+rVV10, with Bader's analysis of the density", "program": "our DFT code", "known_error": "In our tests on over 100 crystals, our DFT code's and VASP's mean charges of an element differed by 0.01 e in the median, and by about 0.3 e at most, in perchlorates, where our DFT code's match a calculation with all the electrons."}, "notes": ["Sites are numbered by element in the order of the structure's list, and are given only where an element's atoms differ by 0.05 e or more.", "A Bader charge is not an oxidation state: in a salt it's usually smaller, and in an alloy it also counts how the atoms share the space.", "Our own script averages the atoms' charges, and gives any maximum of the density on a bond between two like atoms of a non-metal or metalloid to those atoms.", "The values leave out spin–orbit coupling.", "The remaining notes are on the crystal's structure and ground state.", "The ground state's two gaps alone don't show whether spin–orbit coupling has inverted the bands.", "Without spin–orbit coupling, the gap in r²SCAN+rVV10 of a compound of Pb, Bi or Po can be far wider than the real one, as it is in PbTe and Bi₂Te₃.", "With spin–orbit coupling a gap in r²SCAN+rVV10 is usually too narrow, unless the bands are inverted, so it needn't be nearer the real one than the gap without."], "caution": "The crystal's structure or ground state is in some doubt; see the notes after the results.", "structure": {"cell": {"a": 12.954, "b": 3.948, "c": 11.982, "beta": 105.05}, "sites": [["Bi", "2a", 0, 0, 0], ["Bi", "2a", 0.1419, 0, 0.426], ["Bi", "2a", 0.3061, 0, 0.1527], ["Bi", "2a", 0.6611, 0, 0.7484], ["Ge", "2a", 0.8962, 0, 0.5712], ["S", "2a", 0.0243, 0, 0.7722], ["S", "2a", 0.2789, 0, 0.6389], ["S", "2a", 0.3456, 0, 0.9436], ["S", "2a", 0.5272, 0, 0.5316], ["S", "2a", 0.662, 0, 0.0276], ["S", "2a", 0.7525, 0, 0.3532], ["S", "2a", 0.9615, 0, 0.2131]], "relaxed_in": "r²SCAN+rVV10", "starting_structure": "a calculated one from the Alexandria database"}, "values": {"mean_charges_e": {"Bi": 1.36, "Ge": 0.94, "S": -0.91}, "charges_of_unlike_sites_e": {"S1": -0.88, "S2": -0.91, "S3": -0.88, "S4": -0.91, "S5": -0.96, "S6": -0.92, "S7": -0.93}, "mean_basin_volumes_Å3": {"Bi": 22.3, "Ge": 16.8, "S": 27.1}}, "ground_state": {"method": "r²SCAN+rVV10", "program": "our DFT code", "energy_above_hull_meV_per_atom": 49, "magnetic_order": "none"}, "notes_on_the_results": {"notes": ["The remaining notes are on the crystal's structure and ground state.", "The crystal's relaxation moved far from the starting structure.", "The crystal's strongest bonds, judged by their lengths, formed layers before its relaxation, and now form a three-dimensional network."]}, "run_times": {"this_property": ["Our DFT code, r²SCAN+rVV10 single point with Bader charges (12 atoms, 150 k-points): 17 s on 16 vCPUs (AMD EPYC)."]}}